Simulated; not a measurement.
{"formula": "Zr2Pt9Cu", "space_group": "P4/mmm", "property": "orbital make-up of the electronic states", "method": {"name": "r²SCAN, with Löwdin's projections of the states", "program": "our DFT code", "known_error": "In our tests on 61 crystals, our DFT code and VASP agreed within 0.05 eV on a centre and 1 point on a share nine times in ten, but another choice of orbitals often changes a share by 10 to 60% of itself, and typically moves a centre by 0.1 eV, or by 0.3 for an early metal's d and 0.7 for a metal's p."}, "notes": ["Our DFT code projects the states on free atoms' orbitals, made orthogonal by Löwdin's method, and our own script averages over energy, so counts and shares are approximate.", "A shell's centre is the mean energy of the middle 80% of its filled states, over all its element's atoms, and its marks are the means around their 10% and 90% points. Its count includes its share of the bonds, so a formally empty shell has one too.", "Energies are from the Fermi level, and states are counted down to −12 eV, or −17 for Zr 4d. A shell may have gaps between its marks, so its centre is a mean and needn't be a level. Weight in a distant band can pull a mark far out, and the centre too.", "Densities of states are of both spins, and are converged to about 5%, except beside narrow peaks and in dips. Those at the Fermi level are averaged over about 0.1 eV, so beside a steep edge they take in its tail.", "The rest of the states lies in shells that aren't named, such as most elements' outer s, or in no orbital, as between the atoms. Most metals' empty p shells aren't projected on, so their neighbours' counts and shares take in part of that weight.", "These states are calculated without spin–orbit coupling, which would split Pt 5d."], "structure": {"cell": {"a": 3.985, "c": 11.833}, "sites": [["Zr", "2g", 0, 0, 0.3245], ["Pt", "1c", 0.5, 0.5, 0], ["Pt", "2e", 0, 0.5, 0.5], ["Pt", "2h", 0.5, 0.5, 0.3305], ["Pt", "4i", 0, 0.5, 0.1601], ["Cu", "1a", 0, 0, 0]], "relaxed_in": "r²SCAN", "starting_structure": "a calculated one from the Alexandria database"}, "values": {"filled_shells": {"Zr 4d": {"electrons_per_atom": 2.9, "centre_eV": -3.74, "lower_mark_eV": -6.3, "upper_mark_eV": -1.0}, "Pt 5d": {"electrons_per_atom": 8.9, "centre_eV": -3.51, "lower_mark_eV": -5.8, "upper_mark_eV": -1.0}, "Cu 3d": {"electrons_per_atom": 9.8, "centre_eV": -1.97, "lower_mark_eV": -3.8, "upper_mark_eV": -0.9}}, "states_at_the_fermi_level_per_eV_per_atom": 0.75, "mean_states_per_eV_per_atom_in_ranges_from_the_fermi_level": {"−1.5 to 0 eV": 0.98, "−0.3 to 0 eV": 0.8, "0 to 0.3 eV": 0.59, "0 to 1.5 eV": 0.25}, "shares_at_the_fermi_level_percent": {"Pt 5d": 73, "Zr 4d": 8, "Cu 3d": 6, "the rest": 14}, "states_at_the_fermi_level_per_eV_per_atom_of_its_element": {"Zr 4d": 0.34, "Pt 5d": 0.72, "Cu 3d": 0.5}}, "ground_state": {"method": "r²SCAN", "program": "our DFT code", "energy_above_hull_meV_per_atom": 5, "magnetic_order": "none"}, "notes_on_the_results": {"notes": ["Within 1.5 eV of the Fermi level the density of states, per eV and atom and averaged over about 0.1 eV, is highest (1.40) at −1.15 eV. Within 1.5 eV of the Fermi level it is lowest (0.042) at +0.75 eV."]}, "run_times": {"this_property": ["Our DFT code, r²SCAN single point with density of states (12 atoms, 243 k-points, 1,734-point k-mesh for the density of states): 50 s on 16 vCPUs (Intel Xeon)."]}}